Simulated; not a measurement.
{"formula": "Ti4AgGaC2", "space_group": "P6_3/mmc", "property": "orbital make-up of the electronic states", "method": {"name": "r²SCAN, with Löwdin's projections of the states", "program": "our DFT code", "known_error": "In our tests on 61 crystals, our DFT code and VASP agreed within 0.05 eV on a centre and 1 point on a share nine times in ten, but another choice of orbitals often changes a share by 10 to 60% of itself, and typically moves a centre by 0.1 eV, or by 0.3 for an early metal's d and 0.7 for a metal's p."}, "notes": ["Our DFT code projects the states on free atoms' orbitals, made orthogonal by Löwdin's method, and our own script averages over energy, so counts and shares are approximate.", "A shell's centre is the mean energy of the middle 80% of its filled states, over all its element's atoms, and its marks are the means around their 10% and 90% points. Its count includes its share of the bonds, so a formally empty shell has one too.", "Energies are from the Fermi level, and states are counted down to −12 eV, or −17 for Ti 3d, Ga 4s, Ga 4p and C 2p. A shell may have gaps between its marks, so its centre is a mean and needn't be a level. Weight in a distant band can pull a mark far out, and the centre too.", "Densities of states are of both spins, and are converged to about 5%, except beside narrow peaks and in dips. Those at the Fermi level are averaged over about 0.1 eV, so beside a steep edge they take in its tail.", "The rest of the states lies in shells that aren't named, such as most elements' outer s, or in no orbital, as between the atoms. Most metals' empty p shells aren't projected on, so their neighbours' counts and shares take in part of that weight."], "caution": "The crystal's structure or ground state is in some doubt; see the notes after the results.", "structure": {"cell": {"a": 3.054, "c": 27.463}, "sites": [["Ti", "4e", 0, 0, 0.1699], ["Ti", "4f", "1/3", "2/3", 0.0862], ["Ag", "2a", 0, 0, 0], ["Ga", "2c", "1/3", "2/3", 0.25], ["C", "4f", "1/3", "2/3", 0.6279]], "relaxed_in": "r²SCAN", "starting_structure": "a calculated one, made by putting other elements into a structure from the Materials Project or the Crystallography Open Database and relaxing it with the learned potential PET-OMat"}, "values": {"filled_shells": {"Ti 3d": {"electrons_per_atom": 2.8, "centre_eV": -2.24, "lower_mark_eV": -6.4, "upper_mark_eV": -0.3}, "Ag 4d": {"electrons_per_atom": 9.8, "centre_eV": -4.79, "lower_mark_eV": -5.5, "upper_mark_eV": -3.9}, "Ga 4s": {"electrons_per_atom": 1.2, "centre_eV": -5.84, "lower_mark_eV": -8.6, "upper_mark_eV": -2.5}, "Ga 4p": {"electrons_per_atom": 2.3, "centre_eV": -2.48, "lower_mark_eV": null, "upper_mark_eV": -0.8}, "C 2p": {"electrons_per_atom": 3.4, "centre_eV": -3.48, "lower_mark_eV": -4.9, "upper_mark_eV": -2.4}}, "states_at_the_fermi_level_per_eV_per_atom": 0.51, "mean_states_per_eV_per_atom_in_ranges_from_the_fermi_level": {"−1.5 to 0 eV": 0.63, "−0.3 to 0 eV": 0.6, "0 to 0.3 eV": 0.47, "0 to 1.5 eV": 0.51}, "shares_at_the_fermi_level_percent": {"Ti 3d": 79, "Ga 4p": 3, "C 2p": 2, "Ag 4d": 2, "Ga 4s": 1, "the rest": 13}, "states_at_the_fermi_level_per_eV_per_atom_of_its_element": {"Ti 3d": 0.8, "Ag 4d": 0.088, "Ga 4s": 0.026, "Ga 4p": 0.14, "C 2p": 0.047}}, "ground_state": {"method": "r²SCAN", "program": "our DFT code", "energy_above_hull_meV_per_atom": 49, "magnetic_order": "ferromagnetic", "kind_of_order_is_decided_in_this_method": false}, "notes_on_the_results": {"notes": ["Part of Ga 4p lies far down, among the s bands, which pull its lower mark down to −7.0 eV, so that isn't given as a value.", "Within 1.5 eV of the Fermi level the density of states, per eV and atom and averaged over about 0.1 eV, is highest (0.74) at −0.70 eV. It stays above half of that from −1.58 to +0.28 eV, which reaches beyond those 1.5 eV. Within 1.5 eV of the Fermi level it is lowest (0.32) at +0.35 eV.", "The remaining notes are on the crystal's structure and ground state.", "The magnetic order is undecided, since a rougher run with opposed spins, which are slight within the atomic spheres, ended near or below parallel spins and wasn't followed up. DFT often gives a metal weak moments that the real one lacks, so this one's may not be real."]}, "run_times": {"this_property": ["Our DFT code, r²SCAN single point with density of states (16 atoms, 507 k-points, 1,875-point k-mesh for the density of states, spin-polarised): 57 s on 16 vCPUs (AMD EPYC)."]}}